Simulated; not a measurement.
{"formula": "LaP3O9", "space_group": "C222_1", "property": "Seebeck coefficient against doping and temperature", "of": {"carriers": "electrons"}, "method": {"name": "Boltzmann equation at a constant relaxation time, on r²SCAN's bands with spin–orbit coupling", "program": "The DFT code and BoltzTraP2 26.3.1"}, "notes": ["BoltzTraP2 interpolated the bands from 60 k-points that symmetry leaves distinct, and misses further points near the edges by about 1 meV.", "Each mass is that of one parabolic band with as many electrons and the same conductivity or Seebeck coefficient.", "While one sign of carrier conducts, the coefficient depends on how the relaxation time changes with energy, and not on its length. The second set of values has scattering in proportion to the density of states, which in doped crystals missed measurements by more, nearly always falling short, and sometimes had the wrong sign.", "Doping only moves the Fermi level in the static crystal's bands, which is crude at 10²¹ per cm³. Phonon drag and polarons are left out, and whether the crystal can be so doped or so heated isn't calculated.", "The remaining notes are on the crystal's structure and ground state.", "The gap in r²SCAN is typically 20 to 30% too narrow, by our tests."], "caution": "Some of these results are doubtful; see the notes after them.", "values": {"net_doping_per_cm3": [1e+18, 1e+19, 1e+20, 1e+21], "seebeck_coefficient_microvolt_per_K": {"300 K": [-775, -576, -377, -171], "600 K": [-814, -615, -417, -215], "900 K": [-845, -646, -448, -248]}, "seebeck_coefficient_with_scattering_by_density_of_states_microvolt_per_K": {"300 K": [-776, -578, -379, -172], "600 K": [-809, -611, -412, -210], "900 K": [-837, -639, -442, -242]}, "seebeck_coefficient_by_axis_microvolt_per_K": {"a": {"300 K": [-758, -559, -361, -168], "600 K": [-838, -639, -441, -244], "900 K": [-875, -677, -479, -281]}, "b": {"300 K": [-828, -630, -432, -241], "600 K": [-886, -687, -489, -290], "900 K": [-912, -713, -515, -316]}, "c": {"300 K": [-774, -576, -377, -170], "600 K": [-811, -613, -414, -212], "900 K": [-841, -643, -444, -244]}}, "conductivity_over_relaxation_time_1e18_per_ohm_m_s": {"300 K": [0.00067, 0.0067, 0.067, 0.6], "600 K": [0.00028, 0.0028, 0.028, 0.26], "900 K": [0.00016, 0.0016, 0.016, 0.15]}, "conductivity_over_relaxation_time_by_axis_1e18_per_ohm_m_s": {"a": {"300 K": [6.7e-05, 0.00067, 0.0065, 0.053], "600 K": [3e-05, 0.0003, 0.003, 0.027], "900 K": [1.9e-05, 0.00019, 0.0019, 0.018]}, "b": {"300 K": [2.7e-05, 0.00027, 0.0027, 0.026], "600 K": [2e-05, 0.0002, 0.002, 0.019], "900 K": [1.5e-05, 0.00015, 0.0015, 0.015]}, "c": {"300 K": [0.0019, 0.019, 0.19, 1.7], "600 K": [0.0008, 0.008, 0.079, 0.72], "900 K": [0.00044, 0.0044, 0.043, 0.4]}}, "fermi_level_above_the_conduction_band_bottom_eV": {"300 K": [-0.2, -0.14, -0.08, -0.02], "600 K": [-0.45, -0.33, -0.21, -0.09], "900 K": [-0.71, -0.53, -0.35, -0.17]}, "conductivity_mass_in_electron_masses": {"300 K": [42, 42, 42, 47], "600 K": [99, 99, 100, 110], "900 K": [180, 180, 180, 190]}, "seebeck_mass_in_electron_masses": {"300 K": [8.8, 8.8, 8.7, 7.4], "600 K": [6.0, 6.0, 5.9, 5.5], "900 K": [5.1, 5.1, 5.0, 4.8]}, "highest_power_factor_over_relaxation_time_1e10_W_per_m_K2_s": {"300 K": 1.8, "600 K": 1.2, "900 K": 0.89}, "doping_at_that_power_factor_per_cm3": {"300 K": 7e+20, "600 K": 1e+21, "900 K": 1e+21}, "seebeck_coefficient_at_that_power_factor_microvolt_per_K": {"300 K": -207, "600 K": -215, "900 K": -248}, "gap_of_these_bands_eV": 5.52}, "structure": {"cell": {"a": 8.678, "b": 11.314, "c": 7.424}, "sites": [["La", "4a", 0.1267, 0, 0], ["P", "4a", 0.7475, 0, 0], ["P", "8c", 0.0075, 0.3262, 0.451], ["O", "4b", 0, 0.3768, 0.25], ["O", "8c", 0.0231, 0.1976, 0.0438], ["O", "8c", 0.1384, 0.3916, 0.96], ["O", "8c", 0.15, 0.3725, 0.5356], ["O", "8c", 0.1563, 0.0194, 0.6658]], "relaxed_in": "r²SCAN", "starting_structure": "a measured one from the Crystallography Open Database"}, "ground_state": {"method": "r²SCAN", "program": "dft", "energy_above_hull_meV_per_atom": 0, "magnetic_order": "none"}, "notes_on_the_results": {"notes": ["The electrons are so heavy that they may hop rather than move in bands, which the calculation assumes.", "The bands have a gap of 5.52 eV, against a gap of 5.55 eV without spin–orbit coupling. r²SCAN puts empty f bands too low and filled ones too high, so these results would be unreliable if the narrow f bands of La lay near a band edge, which this calculation doesn't tell.", "Within 0.3 eV of their bottom, the conduction bands have minima at Γ (one valley), at Γ (one valley, 0.06 eV higher), at the zone-boundary point k = (0.5, 0.5, 0) (one valley, 0.10 eV higher), at the zone-boundary point k = (0, 0, 0.5) (one valley, 0.12 eV higher) and further off at other points. Here k is in the reciprocal axes of the conventional cell. Valleys with a barrier of under 15 meV between them count as one.", "The values without an axis are for grains of all orientations side by side. It can conduct under 5% as well along a and along b as it does at best, so the coefficient there is of little use.", "The highest power factor is sought among the dopings of 10¹⁷ to 10²¹ per cm³ that give the coefficient the carriers' own sign, and leave the Fermi level within 0.5 eV of the gap. At 600 and 900 K it is still rising at one of those limits.", "The remaining notes are on the crystal's structure and ground state.", "Learned potentials relaxed some other structures of this formula and put them higher, and DFT didn't calculate them, so one may still be lower."], "on_the_method": {"known_error": "In our only tests with gaps over 1 eV in r²SCAN, on three oxides and TiCoSb, whose gaps reach 2.2 eV, it fell short of all 14 measured coefficients, typically by a third."}}, "run_times": {"this_property": ["r²SCAN+SOC single point with band energies, 2 runs (26 atoms, 36 k-points): 65 s (bands at 32 k-points) and 1.8 min (bands at 60 k-points) on 16 vCPUs (AMD EPYC).", "BoltzTraP2, band interpolation and Boltzmann transport (26 atoms, 52 bands, 60 irreducible k-points): 8 s on 4 vCPUs (AMD EPYC).", "BoltzTraP2, band interpolation and search for valleys (26 atoms, 52 bands, 60 irreducible k-points): 2 s on 4 vCPUs (AMD EPYC).", "Together these used 46 vCPU-minutes."]}}